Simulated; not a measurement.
{"formula": "Zn3(PO4)2", "space_group": "C2/c", "property": "elastic stiffness", "method": {"name": "r²SCAN, from the stresses under strains of about 1% with the atoms relaxed, at 0 K", "program": "dft", "known_error": "In our tests of r²SCAN on semiconductors and insulators without moments, the bulk modulus was typically 6% from the measured one (167 crystals), and the shear modulus 4%, mostly too high (57)."}, "notes": ["The constants are the independent ones, in Voigt's notation, with x along a and y in the plane of a and b.", "The first three moduli are a polycrystal's, as Hill's means of Reuss's and Voigt's bounds, and they give the sound speeds and the Debye temperature. The hydrostatic bulk modulus is a single crystal's, in the limit of zero pressure. The minimum conductivity is Cahill's estimate of what vibrations alone would carry in the same solid fully disordered, at high temperature, and isn't the crystal's.", "An elastically stable crystal can still have unstable vibrations.", "The remaining notes are on the crystal's structure and ground state.", "The gap in r²SCAN is typically 20 to 30% too narrow, by our tests."], "caution": "Some of these results are doubtful; see the notes after them.", "values": {"bulk_modulus_GPa": 38.0, "shear_modulus_GPa": 22.6, "young_modulus_GPa": 56.6, "poisson_ratio": 0.25, "elastically_stable": true, "elastic_constants_GPa": {"C11": 89.7, "C12": 41.0, "C13": 20.3, "C22": 100, "C23": 34.5, "C33": 32.4, "C44": 36.6, "C55": 23.8, "C66": 25.6, "C15": -1.4, "C25": -4.0, "C35": -2.2, "C46": -8.9}, "density_g_per_cm3": 3.83, "hydrostatic_bulk_modulus_GPa": 30.1, "bulk_modulus_bounds_GPa": [30.1, 46.0], "shear_modulus_bounds_GPa": [19.6, 25.6], "universal_anisotropy_index": 2.1, "bulk_over_shear_modulus": 1.68, "young_moduli_along_x_y_z_GPa": [71.0, 58.3, 19.9], "linear_compressibilities_along_x_y_z_per_TPa": [5.52, -2.64, 30.4], "longitudinal_sound_speed_km_per_s": 4.22, "transverse_sound_speed_km_per_s": 2.43, "mean_sound_speed_km_per_s": 2.7, "debye_temperature_K": 343, "minimum_lattice_thermal_conductivity_W_per_m_K": 0.92}, "measured": ["Measured: density 3.83 g/cm³ (monoclinic)."], "structure": {"cell": {"a": 8.192, "b": 5.647, "c": 14.971, "beta": 105.07}, "sites": [["Zn", "4e", 0, 0.2479, 0.25], ["Zn", "8f", 0.2323, 0.4456, 0.9323], ["P", "8f", 0.1597, 0.4296, 0.6286], ["O", "8f", 0.0074, 0.4702, 0.3542], ["O", "8f", 0.1191, 0.1942, 0.5779], ["O", "8f", 0.209, 0.0813, 0.2789], ["O", "8f", 0.2173, 0.3931, 0.0629]], "relaxed_in": "r²SCAN", "starting_structure": "a measured one from the Crystallography Open Database"}, "ground_state": {"method": "r²SCAN", "program": "dft", "energy_above_hull_meV_per_atom": 0, "magnetic_order": "none"}, "notes_on_the_results": {"notes": ["The crystal is so anisotropic that its polycrystal's bulk modulus, and what follows from that, is only a rough guide."]}, "run_times": {"this_property": ["r²SCAN relaxation in a fixed cell for the elastic constants, 9 runs (26 atoms, 64 k-points): from 10 s (1 step) to 29 s (6 steps) on 16 vCPUs (AMD EPYC), summing to 3.3 min."]}}